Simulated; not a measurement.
{"formula": "Y3MgPt12", "space_group": "P4/mmm", "property": "optical response and colour of a metal", "method": {"name": "r²SCAN", "program": "dft", "known_error": "In our tests on 21 metals, its reflectance near 633 nm missed the measured one by 4 percentage points in the median, but by 19 to 28 in copper, TiN and AuAl₂, and in an earlier test by 38 in VN."}, "notes": ["The spectrum is that of independent particles, without local fields or spin–orbit coupling. The free electrons' damping isn't calculated, but taken as 0.1 eV. The transitions between bands are smeared by 0.1 eV, and their lifetimes, which would smooth peaks and dips, are left out.", "A reflectance is a flat surface's at normal incidence, and the colour is that of its mirror reflection in daylight. They and ε are means over polarisations. The film is free-standing and has that mean ε, and the sunlight is AM1.5G. The sphere is far smaller than the wavelength, and a value for a range is a mean over photon energy. The dip is the lowest clear local minimum from 390 to 750 nm, and its place is only rough.", "The lowest plasmon is taken as the first energy at which ε₁ rises through zero with an ε₂ under 2, or under 5 if that zero is sharp."], "structure": {"cell": {"a": 4.061, "c": 16.19}, "sites": [["Y", "1a", 0, 0, 0], ["Y", "2g", 0, 0, 0.2559], ["Mg", "1b", 0, 0, 0.5], ["Pt", "1c", 0.5, 0.5, 0], ["Pt", "1d", 0.5, 0.5, 0.5], ["Pt", "2h", 0.5, 0.5, 0.2557], ["Pt", "4i", 0, 0.5, 0.1279], ["Pt", "4i", 0, 0.5, 0.3841]], "relaxed_in": "r²SCAN", "starting_structure": "a calculated one from the Alexandria database"}, "values": {"unscreened_plasma_energy_of_free_electrons_eV": 4.3, "least_unscreened_plasma_energy_over_polarisations_eV": 3.36, "polarisation_of_plasmon_and_onset": "across c", "lowest_plasmon_eV": null, "interband_onset_eV": null, "reflectance_percent": {"450 nm": 67, "550 nm": 58, "633 nm": 50, "650 nm": 49}, "permittivity_at_633_nm": {"ε1": 13, "ε2": 21}, "dip_in_reflectance": {"wavelength_nm": 740, "reflectance_percent": 47}, "interband_ε2": {"0.5 eV": 65, "0.75 eV": 28, "1 eV": 24, "1.25 eV": 25, "1.5 eV": 18, "2 eV": 22, "3 eV": 15, "5 eV": 9.9}, "colour_CIELAB": {"L*": 80, "a*": -4, "b*": -8, "C*": 9}, "sunlight_absorbed_by_an_opaque_piece_percent": 41, "daylight_through_a_10_nm_film_percent": 13, "width_of_hyperbolic_range_eV": 0.0, "absorption_of_a_small_sphere_in_water_um2_per_um3": {"400 to 700 nm": 9.3, "700 to 1350 nm": 6.0}, "mean_interband_ε2_from_800_to_2500_nm": 28}, "ground_state": {"method": "r²SCAN", "program": "dft", "energy_above_hull_meV_per_atom": 7, "magnetic_order": "none"}, "notes_on_the_results": {"notes": ["The free electrons' plasma energy is 4.30 eV (4.7 across c and 3.4 along c). The plasmon is given for light polarised across c, where the crystal conducts best. That polarisation's ε₁ first rises through zero at 1.44 eV, but with an ε₂ of 20 that is too damped to count as a plasmon. That polarisation has no plasmon up to 24 eV.", "Up to 8 eV, the mean ε₂ of the transitions between bands has local peaks of 38 at 2.4 eV and 10 at 4.8 eV. For light polarised across c, the ε₂ of the transitions between bands is already over 1 at 0.3 eV, the lowest energy that is looked at, so no onset is given.", "Between 0.5 and 5 eV, a small sphere of it in water absorbs with its most prominent peak at 1.53 eV, where its cross-section for each volume is 8.0 μm² per μm³ and ε is 3.0 + 18i for the polarisation that absorbs most. By 5 eV that cross-section has risen further, to 53. The sphere's plasmon needs ε₁ near −3.5 and a small ε₂.", "From 1.11 eV to 1.29 eV, ε₁ is negative for one polarisation and positive for another, and that is the widest of several such stretches. But to count as hyperbolic it has to be larger in size than ε₂ in both, and no such range is 0.05 eV wide. Within that stretch it comes nearest at 1.16 eV, where ε is −2.6 + 27i across c and 2.5 + 26i along c."]}, "run_times": {"this_property": ["r²SCAN single point with independent-particle optics (16 atoms, 256 k-points, 128-point k-mesh for the optics, 287 bands, k·p interpolation between the k-points): 5.9 min on 4 vCPUs (Intel Xeon)."]}}